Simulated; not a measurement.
{"formula": "Ni2Rh2IrPt2", "space_group": "C2/m", "property": "Bader charges", "method": {"name": "r²SCAN, with Bader's analysis of the density", "program": "our DFT code", "known_error": "In our tests on over 100 crystals, our DFT code's and VASP's mean charges of an element differed by 0.01 e in the median, and by about 0.3 e at most, in perchlorates, where our DFT code's match a calculation with all the electrons."}, "notes": ["A Bader charge is not an oxidation state: in a salt it's usually smaller, and in an alloy it also counts how the atoms share the space.", "Our own script averages the atoms' charges, and gives any maximum of the density on a bond between two like atoms of a non-metal or metalloid to those atoms.", "Electrons between the atoms, as in an electride, count as an atom's unless the density has a maximum there.", "The values leave out spin–orbit coupling.", "The remaining notes are on the crystal's structure and ground state.", "r²SCAN can give a metal moments that are too large, or that the real one lacks, and can choose the wrong order."], "values": {"mean_charges_e": {"Ni": 0.34, "Rh": 0.06, "Ir": -0.22, "Pt": -0.29}, "mean_basin_volumes_Å3": {"Ni": 10.2, "Rh": 13.7, "Ir": 15.7, "Pt": 15.8}}, "structure": {"cell": {"a": 8.473, "b": 3.762, "c": 6.009, "beta": 97.55}, "sites": [["Ni", "4i", 0.2839, 0, 0.8683], ["Rh", "4i", 0.4297, 0, 0.2759], ["Ir", "2a", 0, 0, 0], ["Pt", "4i", 0.1456, 0, 0.4174]], "relaxed_in": "r²SCAN", "starting_structure": "a calculated one from the Alexandria database"}, "ground_state": {"method": "r²SCAN", "program": "our DFT code", "energy_above_hull_meV_per_atom": 80, "magnetic_order": "ferromagnetic"}, "run_times": {"this_property": ["Our DFT code, r²SCAN single point with Bader charges (7 atoms, 960 k-points, spin-polarised): 55 s on 16 vCPUs (AMD EPYC)."]}}